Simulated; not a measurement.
{"formula": "GdFeO3", "space_group": "Pnma", "property": "the elastic constants, and the bulk, shear and Young's moduli, in HSE06", "method": {"name": "small strains in HSE06, starting from the crystal as relaxed in HSE06", "program": "dft", "run_in": "HSE06", "as_run": ["The DFT code strained the relaxed crystal in HSE06. Its stresses aren't corrected for its coarse k-mesh, since we make no such correction for a magnetic insulator."], "in_general": "The crystal is relaxed in HSE06, with D3 dispersion if its ground state is in HSE06+D3 or has layers, chains or molecules, and strained slightly along each independent direction, in its magnetic order. Each cell's atoms are relaxed on a coarse k-mesh, and r²SCAN's change of stress on a fine one corrects for that, except in magnetic, correlated or nearly gapless insulators. The moduli are Hill's means at 0 K. The DFT code relaxes the crystal and each strained cell's atoms, and gives the stresses. Our own scripts combine them and fit the constants."}, "notes": ["The DFT code strained the relaxed crystal in HSE06. Its stresses aren't corrected for its coarse k-mesh, since we make no such correction for a magnetic insulator."], "values": {"bulk_modulus_in_HSE06_in_GPa": 192, "shear_modulus_in_HSE06_in_GPa": 90, "Young's_modulus_in_HSE06_in_GPa": 233}, "structure": {"cell": {"a": 5.607, "b": 7.67, "c": 5.341}, "sites": [["Gd", "4c", 0.0635, 0.25, 0.4834], ["Fe", "4a", 0, 0, 0], ["O", "4c", 0.4653, 0.25, 0.6032], ["O", "8d", 0.199, 0.5538, 0.6976]], "relaxed_in": "HSE06", "starting_structure": "a measured one from the Crystallography Open Database"}, "notes_on_the_results": {"notes": ["Elastic constants in GPa (atoms relaxed under strains of about 1%, x along a and y in the plane of a and b): C₁₁ = 300, C₁₂ = 143, C₁₃ = 143, C₂₂ = 287, C₂₃ = 131, C₃₃ = 310, C₄₄ = 93.9, C₅₅ = 80.9, C₆₆ = 118.", "A polycrystal, by Hill's mean: bulk modulus 192 GPa, shear modulus 89.5 GPa, Young's modulus 233 GPa, Poisson's ratio 0.30."]}, "run_times": {"this_calculation": ["HSE06 relaxation in a fixed cell for the elastic constants, 7 runs (20 atoms, 24 k-points, spin-polarised): from 5.3 min (2 steps) to 34 min (9 steps) on 16 vCPUs, summing to 1.9 h."]}}